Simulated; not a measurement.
{"formula": "Zr4Pt", "space_group": "I4/m", "property": "relaxed structure and formation energy", "method": {"name": "r²SCAN", "program": "dft", "known_error": "On alloys and other crystals with few anions or none in our tests, it missed measured formation enthalpies by 0.05 eV per atom and volumes by 1.5% on average. Its competing phases and elements may have used any of our builds. Put on one zero, their energies agreed within 0.13 meV per atom in nine of ten, but about one magnetic run in fifty ended in another state."}, "notes": ["A learned potential took the relaxation's first steps, and DFT finished it. No distortion of lower symmetry was looked for, except any that an order of spins or orbitals brings, so the crystal may be unstable against one.", "The values with spin–orbit coupling rest on a further run, with no atom moved. All the others leave it out.", "The hull is built from a list of measured and predicted phases of these elements, in the same method. Most of those were relaxed by a learned potential and then loosely by DFT, which in a few left the potential's cell as it was.", "In our tests the cohesive energies of 22 transition metals missed by 0.4 eV per atom on average, and a compound carries its elements' errors in proportion.", "The states at the Fermi level are averaged over about 0.1 eV.", "The formation energy is relative to ω-Zr (lower in r²SCAN than its usual form) and fcc Pt."], "caution": "Some of these results are doubtful; see the notes after them.", "structure": {"cell": {"a": 7.856, "c": 3.413}, "sites": [["Zr", "8h", 0.2157, 0.4121, 0], ["Pt", "2a", 0, 0, 0]], "relaxed_in": "r²SCAN", "before_relaxation": {"source": "a calculated one from the Alexandria database", "space_group": "I4/m", "cell": {"a": 7.862, "c": 3.424}, "sites": [["Zr", "8h", 0.2145, 0.4107, 0], ["Pt", "2a", 0, 0, 0]]}}, "values": {"formation_energy_eV_per_atom": -0.439, "energy_above_hull_meV_per_atom": 65, "cohesive_energy_eV_per_atom": 6.13, "band_gap_eV": 0.0, "states_at_fermi_level_per_eV_per_atom": 0.86, "unenhanced_sommerfeld_coefficient_mJ_per_K2_per_mol_of_atoms": 2.03, "density_g_per_cm3": 8.83, "volume_Å3_per_atom": 21.07, "magnetic_order": "none", "formation_energy_with_spin_orbit_eV_per_atom": -0.434, "band_gap_with_spin_orbit_eV": 0.0, "states_at_fermi_level_with_spin_orbit_per_eV_per_atom": 0.87, "dimensions_of_bonding": 3, "is_polar": false, "nearest_neighbours_Å": {"Zr–Pt": 2.89}, "neighbours": {"Zr": "2 Pt at 2.89 Å and 11 Zr at 3.10 to 3.66 Å [1 more Pt at 3.65 Å]", "Pt": "8 Zr at 2.89 Å [cube]"}, "shortest_distances_of_other_pairs_Å": {"Pt–Pt": 3.41}, "lowest_mixture_of_other_formulas": [{"formula": "Zr3Pt", "space_group": "I-42m", "share_of_atoms": 0.8, "formation_energy_eV_per_atom": -0.63, "structure_is_from": "our own calculations"}, {"formula": "Zr", "share_of_atoms": 0.2}], "energy_above_that_mixture_meV_per_atom": 65}, "notes_on_the_results": {"notes": ["Learned potentials relaxed some other structures of this formula and put them higher, and DFT didn't calculate them, so one may still be lower. The nearest is in space group I4/mmm, and is estimated to lie about 15 meV per atom higher.", "The relaxed crystal is itself among the listed phases, one from Alexandria.", "No lower state came from starting with parallel or opposed spins."]}, "run_times": {"relaxation_and_ground_state": ["The learned potential PET-MAD, first guess at the structure, which DFT may not use (5 atoms): 11 s on 4 vCPUs (AMD EPYC).", "r²SCAN single point, 15 runs: from 5 s (5 atoms, 320 k-points, light settings) to 20 s (5 atoms, 320 k-points, spin-polarised, light settings) on 4 vCPUs (AMD EPYC), summing to 2.7 min.", "r²SCAN single point, 2 runs (10 atoms, 160 k-points, spin-polarised, light settings): 9 to 13 s each on 16 vCPUs (AMD EPYC).", "r²SCAN relaxation (5 atoms, 375 k-points, 6 steps): 13 s on 4 vCPUs (AMD EPYC).", "r²SCAN single point with band energies (5 atoms, 648 k-points, bands at 317 k-points): 15 s on 4 vCPUs (AMD EPYC).", "r²SCAN single point with density of states (5 atoms, 192 k-points, 1,536-point k-mesh for the density of states): 11 s on 4 vCPUs (AMD EPYC).", "r²SCAN+SOC single point with density of states (5 atoms, 192 k-points, 1,536-point k-mesh for the density of states): 13 s on 16 vCPUs (AMD EPYC).", "Together these used 23 vCPU-minutes."]}}